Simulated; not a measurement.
{"formula": "CsPr(CO3)2", "space_group": "P-1", "property": "orbital make-up of the electronic states", "method": {"name": "r²SCAN, with Löwdin's projections of the states", "program": "our DFT code", "known_error": "In our tests on 61 crystals, our DFT code and VASP agreed within 0.05 eV on a centre and 1 point on a share nine times in ten, but another choice of orbitals often changes a share by 10 to 60% of itself, and typically moves a centre by 0.1 eV, or by 0.3 for an early metal's d and 0.7 for a metal's p."}, "notes": ["Our DFT code projects the states on free atoms' orbitals, made orthogonal by Löwdin's method, and our own script averages over energy, so counts and shares are approximate.", "A shell's centre is the mean energy of the middle 80% of its filled states, over all its element's atoms, and its marks are the means around their 10% and 90% points. Its count includes its share of the bonds, so a formally empty shell has one too.", "What a shell has below the lowest energy that is counted, as in the 2s bands of N, O and F, is left out, so its count can be short.", "Energies are from the valence-band top, and states are counted down to −12 eV, or −17 for Cs 5p. A shell may have gaps between its marks, so its centre is a mean and needn't be a level. Weight in a distant band can pull a mark far out, and the centre too.", "The shares of the highest filled and the lowest empty state are means over any states that are degenerate with them. Those within 0.3 eV can differ, since a flatter band nearby can outweigh that state.", "The rest of the states lies in shells that aren't named, such as most elements' outer s, or in no orbital, as between the atoms. Most metals' empty p shells aren't projected on, so their neighbours' counts and shares take in part of that weight.", "The empty d shell of Cs isn't projected on, so the other atoms' shares take in part of that weight.", "The d shell of Pr is wide enough to take in part of the neighbours' states, so its weight in the filled states can be too high.", "These states are calculated without spin–orbit coupling, which would split Cs 5p.", "The remaining notes are on the crystal's structure and ground state.", "Pr is calculated as trivalent, with its 4f electrons held in the core, so their moment and levels are left out. Its PAW file is pslibrary's, regenerated with an added f projector that was set by agreement with VASP.", "Pr's filled 4f level can really lie above the anions' bands, and narrow the gap greatly.", "The gap in r²SCAN is usually too narrow, unless a real 4f level lies inside it."], "values": {"filled_shells": {"Cs 5p": {"electrons_per_atom": 6.0, "centre_eV": -6.22, "lower_mark_eV": -7.0, "upper_mark_eV": -5.1}, "Pr 5d": {"electrons_per_atom": 1.1, "centre_eV": -3.49, "lower_mark_eV": -7.2, "upper_mark_eV": -0.7}, "C 2p": {"electrons_per_atom": 1.4, "centre_eV": -5.67, "lower_mark_eV": -6.7, "upper_mark_eV": -4.9}, "O 2p": {"electrons_per_atom": 4.7, "centre_eV": -2.82, "lower_mark_eV": -6.8, "upper_mark_eV": -0.5}}, "shares_within_0.3_eV_of_the_valence_band_top_percent": {"O 2p": 95, "Pr 5d": 3, "the rest": 2}, "shares_within_0.3_eV_of_the_conduction_band_bottom_percent": {"Pr 5d": 56, "C 2p": 25, "O 2p": 13, "the rest": 7}, "shares_of_the_highest_filled_state_percent": {"O 2p": 96, "Pr 5d": 2, "the rest": 2}, "shares_of_the_lowest_empty_state_percent": {"Pr 5d": 55, "C 2p": 28, "O 2p": 10, "the rest": 7}}, "structure": {"cell": {"a": 8.602, "b": 8.902, "c": 8.972, "alpha": 98.48, "beta": 96.2, "gamma": 115.22}, "sites": [["Cs", "2i", 0.2393, 0.1888, 0.0296], ["Cs", "2i", 0.2416, 0.029, 0.5356], ["Pr", "2i", 0.2443, 0.7146, 0.039], ["Pr", "2i", 0.2609, 0.5209, 0.548], ["C", "2i", 0.004, 0.7279, 0.7115], ["C", "2i", 0.0247, 0.2887, 0.7897], ["C", "2i", 0.4178, 0.6011, 0.2663], ["C", "2i", 0.4555, 0.8591, 0.7557], ["O", "2i", 0.0457, 0.6307, 0.6181], ["O", "2i", 0.0631, 0.421, 0.898], ["O", "2i", 0.0946, 0.8037, 0.8465], ["O", "2i", 0.105, 0.8505, 0.2025], ["O", "2i", 0.1132, 0.2968, 0.6843], ["O", "2i", 0.1321, 0.2553, 0.3379], ["O", "2i", 0.2775, 0.6153, 0.2892], ["O", "2i", 0.3965, 0.7258, 0.8174], ["O", "2i", 0.4438, 0.8313, 0.6098], ["O", "2i", 0.4702, 0.626, 0.1406], ["O", "2i", 0.4783, 0.9917, 0.1617], ["O", "2i", 0.4968, 0.5624, 0.3736]], "relaxed_in": "r²SCAN", "starting_structure": "a measured one from the Crystallography Open Database"}, "ground_state": {"method": "r²SCAN", "program": "our DFT code", "energy_above_hull_meV_per_atom": 0, "magnetic_order_without_4f_moments": "none"}, "notes_on_the_results": {"notes": ["The highest energy at which Cs 5p holds most of the states is −6.26 eV, with no empty range between that and the next filled states."]}, "run_times": {"this_property": ["Our DFT code, r²SCAN single point with density of states (40 atoms, 48 k-points, 392-point k-mesh for the density of states): 4.5 min on 16 vCPUs (AMD EPYC)."]}}